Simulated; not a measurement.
{"formula": "CuC2O2N2H10Cl2", "space_group": "P-1", "property": "magnetic ground state among collinear orders", "method": {"name": "r²SCAN+rVV10", "program": "dft", "known_error": "On insulators without a U in our tests, it told rightly whether a magnet has a net moment or is an antiferromagnet in 124 of 135, missed measured ordered moments by 0.4 μB on average, and gave an order to 9 of 22 that really have none. Its competing phases and elements may have used one too. Put on one zero, their energies agreed within 0.13 meV per atom in nine of ten, but about one magnetic run in fifty ended in another state."}, "notes": ["The moments are spins alone, and a site's is that within a sphere whose radius is about 0.4 of its atom's shortest bond.", "Without a U, the gap in r²SCAN+rVV10 of a compound with moments on an open d shell can be several times too narrow."], "caution": "Some of these results are doubtful; see the notes after them.", "values": {"magnetic_order": "antiferromagnetic", "kind_of_order_is_decided_in_this_method": true, "net_moment_μB_per_formula_unit": 0.0, "site_moments_μB": {"N": [0.03, -0.03], "Cu": [0.61, -0.61], "Cl": [0.08, -0.08]}, "list_of_orders": [{"order": "the ground state's order (spins opposed in none of the Cu–Cu pairs at 3.74 Å, all at 5.57 Å and all at 8.62 Å)", "energy_meV_per_magnetic_atom": -6.5}, {"order": "spins opposed in none of the Cu–Cu pairs at 3.74 Å, all at 5.57 Å and none at 8.62 Å", "energy_meV_per_magnetic_atom": -6.5}, {"order": "spins opposed in half of the Cu–Cu pairs at 3.74 Å, half at 5.57 Å and all at 8.62 Å", "energy_meV_per_magnetic_atom": -6.2}, {"order": "spins opposed in all of the Cu–Cu pairs at 3.74 Å, none at 5.57 Å and none at 8.62 Å", "energy_meV_per_magnetic_atom": -6.0}, {"order": "parallel spins", "energy_meV_per_magnetic_atom": 0}]}, "structure": {"cell": {"a": 3.737, "b": 5.561, "c": 8.627, "alpha": 99.93, "beta": 98.71, "gamma": 90.98}, "sites": [["N", "2i", 0.0082, 0.1938, 0.8265], ["H", "2i", 0.0156, 0.6238, 0.1314], ["H", "2i", 0.1035, 0.2311, 0.5422], ["H", "2i", 0.1828, 0.5333, 0.3853], ["H", "2i", 0.2594, 0.1741, 0.7922], ["H", "2i", 0.3655, 0.7871, 0.537], ["Cu", "1a", 0, 0, 0], ["C", "2i", 0.1669, 0.7284, 0.4301], ["O", "2i", 0.2524, 0.8676, 0.3142], ["Cl", "2i", 0.4593, 0.2768, 0.1359]], "relaxed_in": "r²SCAN+rVV10", "starting_structure": "a measured one from the Crystallography Open Database"}, "ground_state": {"method": "r²SCAN+rVV10", "program": "dft", "energy_above_hull_meV_per_atom": 370}, "notes_on_the_results": {"notes": ["By their coarse meshes of k-points, the list's energies can be several meV off.", "Spins are parallel out to 3.74 Å, and opposed in all of the Cu–Cu pairs at 5.56 Å and in all at 6.65 Å. The spins form alternating (0 1 −1) layers, 5.0 Å apart.", "This is the lowest state found from 11 collinear starts. The list's distances and energies, per Cu, are from rougher runs with fewer k-points, on the structure relaxed from parallel spins. With the two compared states relaxed and with the full k-points, this state lies 6.8 meV per Cu below parallel spins. The list leaves out further states, from −5.9 up."]}}